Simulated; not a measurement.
{"formula": "C16H15FN2O4", "space_group": "P-1", "property": "Bader charges", "method": {"name": "r²SCAN+rVV10, with Bader's analysis of the density", "program": "our DFT code", "known_error": "In our tests on over 100 crystals, our DFT code's and VASP's mean charges of an element differed by 0.01 e in the median, and by about 0.3 e at most, in perchlorates, where our DFT code's match a calculation with all the electrons."}, "notes": ["Sites are numbered by element in the order of the structure's list, and are given only where an element's atoms differ by 0.05 e or more.", "A Bader charge is not an oxidation state: in a salt it's usually smaller, and in an alloy it also counts how the atoms share the space.", "Our own script averages the atoms' charges, and gives any maximum of the density on a bond between two like atoms of a non-metal or metalloid to those atoms.", "The remaining notes are on the crystal's structure and ground state.", "In a crystal of molecules, the gap in r²SCAN+rVV10 was typically 35 to 45% narrower than by G₀W₀ in our tests."], "structure": {"cell": {"a": 7.949, "b": 9.857, "c": 9.953, "alpha": 96.33, "beta": 103.7, "gamma": 98.79}, "sites": [["C", "2i", 0.0335, 0.1548, 0.3181], ["C", "2i", 0.0248, 0.7025, 0.0667], ["C", "2i", 0.0706, 0.3363, 0.7141], ["C", "2i", 0.0834, 0.6835, 0.2216], ["C", "2i", 0.1237, 0.4621, 0.6714], ["C", "2i", 0.1308, 0.8725, 0.9176], ["C", "2i", 0.1705, 0.2322, 0.7061], ["C", "2i", 0.184, 0.7909, 0.0367], ["C", "2i", 0.2204, 0.8152, 0.2809], ["C", "2i", 0.2778, 0.4875, 0.6272], ["C", "2i", 0.2773, 0.8775, 0.1785], ["C", "2i", 0.2878, 0.8585, 0.4242], ["C", "2i", 0.3116, 0.6985, 0.0013], ["C", "2i", 0.3248, 0.2552, 0.6631], ["C", "2i", 0.3774, 0.384, 0.6277], ["C", "2i", 0.4325, 0.3098, 0.0741], ["H", "2i", 0.0232, 0.3949, 1.0047], ["H", "2i", 0.0461, 0.5432, 0.6755], ["H", "2i", 0.08, 0.2367, 0.9446], ["H", "2i", 0.0794, 0.8898, 0.6464], ["H", "2i", 0.1151, 0.241, 0.3947], ["H", "2i", 0.11, 0.0758, 0.2974], ["H", "2i", 0.1312, 0.1334, 0.7386], ["H", "2i", 0.1471, 0.5927, 0.2305], ["H", "2i", 0.3216, 0.586, 0.5962], ["H", "2i", 0.3462, 0.2417, 0.1181], ["H", "2i", 0.4035, 0.1754, 0.6575], ["H", "2i", 0.3626, 0.3338, 0.9744], ["H", "2i", 0.4229, 0.0233, 0.1038], ["H", "2i", 0.4842, 0.0353, 0.2852], ["H", "2i", 0.4926, 0.406, 0.1449], ["O", "2i", 0.0261, 0.7858, 0.8073], ["O", "2i", 0.1757, 0.996, 0.9205], ["O", "2i", 0.3058, 0.5806, 0.0238], ["O", "2i", 0.4323, 0.7673, 0.948], ["N", "2i", 0.3401, 0.8913, 0.5447], ["N", "2i", 0.4026, 0.9879, 0.1909], ["F", "2i", 0.467, 0.591, 0.4058]], "relaxed_in": "r²SCAN+rVV10", "starting_structure": "a measured one from the Crystallography Open Database"}, "values": {"mean_charges_e": {"C": 0.39, "H": 0.13, "O": -1.19, "N": -1.34, "F": -0.69}, "charges_of_unlike_sites_e": {"C1": 0.39, "C2": 0.02, "C3": -0.01, "C4": 0.08, "C5": -0.03, "C6": 1.68, "C7": -0.05, "C8": 0.03, "C9": 0.14, "C10": -0.01, "C11": 0.58, "C12": 0.87, "C13": 1.68, "C14": 0.0, "C15": 0.46, "C16": 0.39, "H1": 0.06, "H2": 0.06, "H3": 0.04, "H4": 0.09, "H5": 0.07, "H6": 0.06, "H7": 0.09, "H8": 0.04, "H9": 0.1, "H10": 0.06, "H11": 0.08, "H12": 0.08, "H13": 0.47, "H14": 0.51, "H15": 0.08, "O1": -1.15, "O2": -1.23, "O3": -1.21, "O4": -1.16}, "mean_basin_volumes_Å3": {"C": 8.9, "H": 5.9, "O": 16.2, "N": 20.2, "F": 15.8}}, "ground_state": {"method": "r²SCAN+rVV10", "program": "our DFT code", "energy_above_hull_meV_per_atom": 262, "magnetic_order": "none"}, "notes_on_the_results": {"notes": ["The basins leave out 5% of the cell, where the density is under 0.001 electrons per bohr³."]}, "run_times": {"this_property": ["Our DFT code, r²SCAN+rVV10 single point with Bader charges (76 atoms, 60 k-points): 40 s on 16 vCPUs (AMD EPYC)."]}}